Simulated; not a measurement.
{"formula": "RbBSe3", "space_group": "P2_1/c", "property": "point defect", "of": {"defect": "S on Se's site", "site": ["Se", "4e", 0.0353, 0.6921, 0.8633]}, "method": {"name": "r²SCAN+rVV10 supercell at one k-point, searched from several starting structures in PBEsol, corrected for its size, and set against HSE06's band edges", "program": "VASP 6.6.1, with our DFT code for the band edges and the permittivity, and pydefect 0.10.1 for the correction", "known_error": "This sort of defect wasn't checked systematically, but donors' levels deeper than 0.1 eV were 0.4 eV from measured ones on average, and anion vacancies' 0.6 eV, and localised holes were up to 0.8 eV too deep; formation energies were 0.5 eV off for Schottky and Frenkel pairs, nearly all in halides, and a like calculation of neutral oxygen vacancies was 0.8 eV off."}, "notes": ["Charges from +2 to −2 were calculated, in a supercell of 60 atoms whose images lie 10.6 Å apart. There, at one mean-value k-point, away from Γ, VASP relaxed 19 defect structures with PBEsol, and then, with r²SCAN+rVV10, the best at each charge that the defect held. A relaxation stops, often at its first step in the second functional, once it is predicted to gain under 4 meV more in the first or 8 meV in the second, and that gain is counted. One that runs out of steps may have up to 50 meV left. The size correction (after Kumagai and Oba) uses a static permittivity of 6.1 to 9.7 by axis. Of three sites it is on the one that is lowest at a charge of 0, by 0.18 and 0.24 eV in PBEsol. Its other charges were started only there, and on another site its levels may differ.", "The remaining notes are on the crystal's structure and ground state.", "The gap in r²SCAN+rVV10 is typically 20 to 30% too narrow, by our tests."], "caution": "Some of these results are doubtful; see the notes after them.", "values": {"host_band_gap_eV": 2.5, "stable_charges": [1, 0], "further_charges_may_be_stable": true, "transition_levels": [{"charges": "+1/0", "above_valence_band_eV": 0.02, "below_conduction_band_eV": 2.48}], "formation_energy_with_fermi_level_at_valence_band_top_eV": {"+1": 0.0, "0": 0.02}, "formation_energy_with_fermi_level_in_mid_gap_eV": 0.02, "growth_for_these_energies": {"favours_the_defect": "most", "chemical_potentials_from_elements_at_0_K_eV": {"S": -0.56, "Se": -0.13}, "in_equilibrium_with": ["solid Rb₂B₂Se₇ from the Materials Project", "solid RbBS₂ from the Materials Project"]}, "unpaired_electrons": {"+1": 1, "0": 0}}, "structure": {"cell": {"a": 7.211, "b": 12.312, "c": 6.169, "beta": 105.11}, "sites": [["Rb", "4e", 0.2437, 0.0764, 0.2948], ["B", "4e", 0.1982, 0.7294, 0.1789], ["Se", "4e", 0.0353, 0.6921, 0.8633], ["Se", "4e", 0.2969, 0.5872, 0.3384], ["Se", "4e", 0.4427, 0.6805, 0.6767]], "relaxed_in": "r²SCAN+rVV10", "starting_structure": "a measured one from the Crystallography Open Database"}, "ground_state": {"method": "r²SCAN+rVV10", "program": "our DFT code", "energy_above_hull_meV_per_atom": 0, "magnetic_order": "none"}, "notes_on_the_results": {"notes": ["Aligned by the mean electrostatic potential, HSE06's valence-band top lies 0.33 eV below r²SCAN+rVV10's, and its conduction-band bottom 0.34 eV above r²SCAN+rVV10's, whose gap is 1.82 eV with the supercell's settings. Unless it is said below, a deep level stays put while those edges move, so its depth changes by that edge's shift.", "At the level (+1/0) the hole is localised on a pair of Se that were 3.43 Å apart. Its energy is taken from the orbital that it empties, in the distorted cell with that orbital filled, since r²SCAN would spread it out, and moves with the valence-band top from r²SCAN to HSE06. In our tests holes that spread this far over their neighbours came out 0.2 to 0.3 eV too deep in a cell of the usual size.", "At a charge of 0, it has 2 B at 1.90 to 1.92 Å, where Se had 2 B at 2.05 to 2.07 Å. At a charge of −1, with one unpaired electron and 83% of the atoms' spin on two Se, it has 2 B at 1.91 Å, where Se had 2 B at 2.05 to 2.07 Å. At a charge of −2, it has 2 B at 1.91 to 1.94 Å, where Se had 2 B at 2.05 to 2.07 Å, and one Se atom has moved 0.9 Å off its site. At a charge of +1 the defect has the localised hole. It is shared by two Se, which close from 3.43 to 3.19 Å and hold 36% and 20% of its orbital.", "The following capture's numbers are only for information, and aren't settled, since the energy of one of its two charges isn't. At a charge of −1 the defect can capture a hole from the valence-band top, which frees 1.81 eV. The atoms then move, by 6.6 amu^½ Å in mass-weighted distance, and give 1.01 eV to phonons, so the emission peaks at 0.79 eV. Of that relaxation, 0.09 eV is the correction for the cell's size, mostly for the ions' polarisation beyond it. The motion and its forces are only those within the cell. By the forces that set off that motion, the phonons' mean energy is 19 meV, and so the Huang–Rhys factor is 54. That makes the band 0.32 eV wide at half its height in the cold, and 0.55 eV at 300 K. The two states' parabolas cross 0.16 eV up, which is the classical barrier to capture without light. Any error in HSE06's gap passes into these energies.", "At a charge of −1, but for the move of the conduction-band bottom to HSE06's, electrons are bound hardly more deeply than in the perfect crystal, if at all, and may lie on the host. So that charge isn't counted. Whether a charge more negative than 0 is stable isn't known, since that turns on an energy that this method can't give.", "These numbers aren't settled, and are only for information. With the Fermi level at the valence-band top, the formation energy came out at 1.83 eV at a charge of −1 and 3.80 eV at −2. Counted from the valence-band top, the runs put the level (0/−1) at 1.81 eV and the level (−1/−2) at 1.97 eV.", "At a charge of +1 the hole is no deeper than so loose a carrier can come out too deep, so it may not be localised at all. The level (+1/0) lies so near the valence-band top that the charge +1 may not be stable. An electron that might trap itself beside it wasn't sought. Only the nearest neighbours are listed, so longer bonds may be left out. HSE06 often makes so wide a gap too narrow, by a few tenths of an eV or, in the widest, by over 2 eV, so levels may lie further from one edge or both than is given, and one just inside the true gap may be missed. The edges' error also passes into the formation energies of charged states, and of those with a shallow or localised carrier."]}, "run_times": {"this_property": ["Our DFT code, r²SCAN single point (20 atoms, 18 k-points): 28 s on 4 vCPUs (AMD EPYC).", "Our DFT code, r²SCAN single point (20 atoms, 90 k-points): 13 s on 16 vCPUs (AMD EPYC).", "Our DFT code, r²SCAN single point with band energies, 3 runs (20 atoms, 18 k-points): from 12 s (bands at 24 k-points) to 17 s (bands at 60 k-points) on 16 vCPUs (AMD EPYC), summing to 42 s.", "Our DFT code, r²SCAN single point with band energies (20 atoms, 18 k-points, bands at 12 k-points): 42 s on 4 vCPUs (AMD EPYC).", "Our DFT code, HSE06 single point with band energies (20 atoms, 18 k-points, bands at 4 k-points): 1.8 min on 32 vCPUs (AMD EPYC).", "Our DFT code, r²SCAN single point with band energies (20 atoms, 40 k-points, bands at 4 k-points): 18 s on 4 vCPUs (AMD EPYC).", "Our DFT code, r²SCAN DFPT Γ-point phonons, permittivity and Born charges with their ground state (20 atoms, 40 k-points, further k-points of its own for the field's response): 3.2 min on 16 vCPUs (Intel Xeon).", "pydefect, finite-size charge corrections, 33 runs: 2 to 8 s each on 4 vCPUs (AMD EPYC), summing to 2.1 min.", "Its runs, timed or not, include those on the perfect crystal, and any on an element, but not those behind its hull of competing phases."]}}